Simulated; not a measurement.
{"material": "amorphous Si₅₇Al₃₂B₁₁ oxide", "family": "silicate glasses and oxynitrides", "design": {"base": "Si", "second": "Al", "second_percent": 32, "third": "B", "third_percent": 11, "fourth": null, "fourth_percent": 0, "nitrogen": 0}, "nominal_atomic_percent": {"Al": 11.49, "B": 3.95, "O": 64.09, "Si": 20.47}, "method": "One cell of this glass, which learned potentials quenched from the melt and DFT then relaxed. One cell's values scatter about the glass's. Springs kept the hot anions from pairing. So fast a quench leaves more disorder than a real glass has, and the composition may really crystallise or unmix. VASP then calculated the cells in r²SCAN+rVV10 at one k-point, without spin. A cell counts as relaxed if no force is over 0.15 eV/Å. A learned potential proposes how the ions follow a strain or a field, and directions in which it slides are pinned. That can leave one cell's modulus a fifth too high. The moduli are Voigt's averages, an upper bound. Neighbours are counted within 1.32 times the cation's usual distance to its three nearest anions, and their means are over the cations. The mean bond length averages each kind of bond's median. The formation energy is from the elements' crystals and molecules, whose runs had their own cutoff and k-meshes, with no correction. The electrons' responses are plain r²SCAN's. The spectrum is of independent electrons on a finer mesh, with the empty bands raised by HSE06's shift. Tauc's line is fitted where α is 30,000 to 200,000 per cm, and no gap is given where it ends well below the cells' lowest transitions. The index is at 633 nm, from ε∞ in a finite field, with that spectrum's dispersion.", "check_against_measurements": {"summary": "Against measurements on dense films and bulk glasses of oxides and oxynitrides, this method's mean error, and its root-mean-square error in a change, were: density 1% low and 5% (45 cases); Young's modulus 18% low and 21% (29 cases); index 1% high and 3% (34 cases); dielectric constant κ 3% low and 37% (76 cases); Tauc gap 13% low and 23% (31 cases, and 1 with no value). Over amorphous materials of all sorts, they were 1% high and 2% for 50 bond lengths, and 1% high and 13% for 53 coordination numbers. No formation energy or thermal conductivity was compared.", "properties": {"density": {"bar": "met", "least_change_taken_as_resolved": "12%"}, "Young's modulus": {"bar": "missed, with an error in a change of 21% (23% among films), against a bar of 11% and 64% for predicting no change", "least_change_taken_as_resolved": "26%"}, "refractive index": {"bar": "missed, with an error in a change of 4.1% among films, against a bar of 3.5% and 19% for predicting no change", "least_change_taken_as_resolved": "7%"}, "dielectric constant κ": {"bar": "missed, with an error in a change of 37% (45% among films), against a bar of 15% and 90% for predicting no change", "least_change_taken_as_resolved": "57%"}, "Tauc gap": {"bar": "missed, with an error in a change of 23%, against a bar of 9% and 39% for predicting no change", "least_change_taken_as_resolved": "26%"}, "mean bond length": {"bar": "missed, with an error in a change of 2.7% among films, against a bar of 2% and 22% for predicting no change", "least_change_taken_as_resolved": "4%"}, "mean coordination number": {"bar": "missed, with an error in a change of 13% (15% among films), against a bar of 10% and 69% for predicting no change", "least_change_taken_as_resolved": "17%"}}}, "atoms_in_the_cell": {"Al": 12, "B": 4, "O": 66, "Si": 21}, "density_g_per_cm3": 2.353, "youngs_modulus_gpa": 64.715, "mean_coordination": 4.0, "mean_bond_length_angstrom": 1.652, "formation_energy_ev_per_atom": -2.955, "bulk_modulus_gpa": 40.215, "shear_modulus_gpa": 26.268, "failures": [], "structure_from_the_learned_potential": {"cubic_cell_side_angstrom": 11.268, "positions_angstrom": {"Al": [[9.372, 0.008, 10.157], [8.757, 0.388, 1.466], [7.71, 0.058, 7.523], [1.39, 4.286, 7.438], [4.745, 8.766, 6.335], [1.228, 4.582, 0.948], [10.65, 4.973, 5.004], [9.359, 2.454, 8.288], [0.008, 6.701, 7.378], [3.755, 1.717, 3.706], [10.064, 10.753, 5.366], [0.056, 7.171, 0.378]], "B": [[7.057, 9.144, 9.361], [7.349, 8.434, 3.038], [2.986, 7.88, 4.167], [6.498, 10.954, 10.812]], "O": [[1.572, 10.632, 3.989], [4.363, 7.093, 6.715], [0.048, 5.352, 10.988], [9.804, 3.467, 4.711], [0.707, 8.254, 8.134], [7.58, 9.764, 8.286], [10.013, 1.06, 0.209], [6.187, 7.763, 2.911], [11.017, 7.985, 2.146], [5.907, 5.468, 4.201], [0.518, 0.65, 1.945], [1.657, 7.75, 3.946], [11.083, 1.038, 4.728], [6.033, 3.7, 6.137], [8.783, 0.843, 8.745], [10.171, 3.228, 9.623], [3.095, 0.853, 8.596], [0.341, 3.115, 1.112], [6.544, 0.755, 4.306], [10.356, 6.287, 6.035], [10.405, 10.033, 9.564], [1.287, 6.295, 1.55], [8.038, 3.404, 7.78], [3.312, 2.96, 9.982], [10.494, 10.033, 6.878], [3.409, 4.791, 8.049], [2.907, 4.281, 1.053], [8.561, 7.893, 2.796], [6.109, 9.5, 5.602], [2.329, 9.852, 9.234], [4.343, 1.161, 2.152], [0.625, 3.742, 5.895], [7.45, 7.872, 9.72], [5.556, 3.327, 8.632], [1.398, 2.803, 8.304], [9.042, 5.627, 9.581], [10.194, 9.631, 4.08], [3.862, 7.018, 3.654], [9.488, 10.078, 1.553], [3.864, 0.355, 4.847], [2.013, 1.995, 3.665], [3.403, 8.977, 4.991], [5.561, 0.617, 11.124], [11.266, 5.634, 3.56], [7.857, 11.134, 11.14], [4.37, 9.863, 7.603], [8.291, 10.915, 5.784], [1.261, 1.353, 10.6], [1.249, 8.048, 10.784], [7.339, 9.783, 3.38], [8.928, 1.122, 3.088], [10.241, 1.867, 6.901], [6.155, 9.814, 10.168], [5.06, 5.703, 1.688], [6.993, 1.436, 1.766], [0.118, 5.235, 8.426], [9.764, 7.628, 11.022], [2.125, 10.624, 6.624], [4.502, 3.223, 4.073], [5.344, 3.203, 0.787], [1.773, 6.074, 6.841], [7.149, 3.225, 3.761], [6.533, 1.283, 7.255], [2.952, 7.242, 8.924], [4.621, 5.094, 10.438], [9.696, 7.775, 8.306]], "Si": [[9.781, 9.003, 2.673], [0.991, 0.806, 3.475], [10.427, 4.785, 9.714], [2.728, 10.563, 5.118], [3.224, 6.389, 7.579], [0.279, 1.605, 0.625], [7.457, 1.718, 3.35], [1.87, 8.342, 9.386], [4.294, 4.026, 9.272], [6.568, 2.893, 7.429], [4.437, 4.56, 0.72], [10.767, 2.515, 5.56], [5.451, 1.632, 1.131], [8.936, 7.238, 9.721], [5.865, 3.878, 4.558], [3.037, 10.637, 8.006], [6.983, 10.533, 4.777], [10.547, 9.215, 8.216], [2.2, 1.945, 9.387], [5.286, 6.441, 3.091], [0.718, 6.886, 2.953]]}}, "structure_relaxed_by_dft": {"cubic_cell_side_angstrom": 11.241, "positions_angstrom": {"Al": [[9.346, 0.004, 10.141], [8.709, 0.399, 1.455], [7.695, 0.046, 7.498], [1.399, 4.279, 7.415], [4.76, 8.743, 6.316], [1.226, 4.576, 0.961], [10.607, 4.955, 4.992], [9.348, 2.428, 8.267], [0.003, 6.683, 7.36], [3.746, 1.726, 3.706], [10.047, 10.732, 5.358], [0.045, 7.144, 0.382]], "B": [[7.021, 9.099, 9.315], [7.317, 8.439, 3.034], [2.975, 7.869, 4.164], [6.463, 10.92, 10.767]], "O": [[1.59, 10.601, 3.971], [4.368, 7.072, 6.683], [0.053, 5.33, 10.97], [9.761, 3.445, 4.699], [0.714, 8.233, 8.106], [7.559, 9.724, 8.247], [9.974, 1.066, 0.21], [6.153, 7.773, 2.916], [10.982, 7.964, 2.141], [5.896, 5.484, 4.22], [0.529, 0.632, 1.929], [1.645, 7.744, 3.948], [11.064, 1.025, 4.708], [6.018, 3.681, 6.121], [8.764, 0.824, 8.721], [10.166, 3.201, 9.594], [3.107, 0.857, 8.577], [0.338, 3.107, 1.125], [6.527, 0.794, 4.301], [10.306, 6.255, 6.034], [10.393, 10.013, 9.554], [1.292, 6.286, 1.552], [8.026, 3.374, 7.755], [3.297, 2.959, 9.969], [10.474, 10.003, 6.862], [3.399, 4.78, 8.032], [2.904, 4.272, 1.061], [8.532, 7.89, 2.803], [6.108, 9.498, 5.588], [2.329, 9.833, 9.225], [4.333, 1.152, 2.164], [0.615, 3.733, 5.876], [7.407, 7.821, 9.671], [5.545, 3.313, 8.619], [1.397, 2.792, 8.271], [9.015, 5.587, 9.558], [10.183, 9.612, 4.074], [3.839, 6.992, 3.655], [9.458, 10.069, 1.547], [3.862, 0.376, 4.854], [2.006, 1.997, 3.66], [3.41, 8.962, 4.983], [5.526, 0.61, 11.092], [0.005, 5.609, 3.557], [7.824, 11.101, 11.097], [4.366, 9.83, 7.584], [8.281, 10.915, 5.761], [1.252, 1.344, 10.569], [1.234, 8.011, 10.75], [7.31, 9.798, 3.355], [8.916, 1.139, 3.076], [10.221, 1.837, 6.878], [6.12, 9.78, 10.12], [5.069, 5.687, 1.699], [6.975, 1.421, 1.759], [0.133, 5.226, 8.412], [9.723, 7.594, 11.003], [2.118, 10.6, 6.616], [4.488, 3.238, 4.054], [5.339, 3.192, 0.787], [1.77, 6.063, 6.815], [7.125, 3.253, 3.723], [6.503, 1.258, 7.245], [2.962, 7.232, 8.891], [4.624, 5.085, 10.419], [9.682, 7.744, 8.298]], "Si": [[9.759, 8.993, 2.665], [0.996, 0.797, 3.458], [10.41, 4.763, 9.693], [2.734, 10.541, 5.114], [3.224, 6.374, 7.547], [0.269, 1.6, 0.622], [7.447, 1.741, 3.337], [1.87, 8.319, 9.362], [4.285, 4.016, 9.256], [6.549, 2.87, 7.413], [4.435, 4.553, 0.729], [10.742, 2.498, 5.539], [5.431, 1.62, 1.127], [8.898, 7.2, 9.7], [5.852, 3.89, 4.545], [3.04, 10.612, 7.994], [6.968, 10.54, 4.759], [10.523, 9.19, 8.205], [2.194, 1.94, 9.361], [5.27, 6.442, 3.098], [0.714, 6.873, 2.952]]}}, "run_times": ["melt and quench on the learned potential PET-MAD-S 1.6 (with VASP's single points, to correct its pressure), 6 runs (103 atoms): 4,084 to 7,631 s each on 4 vCPUs (AMD EPYC, Intel Xeon).", "r²SCAN+rVV10 relaxation in VASP, 6 runs (103 atoms): 246 to 822 s each on 16 vCPUs (AMD EPYC, Intel Xeon).", "r²SCAN response to a field in VASP, 4 runs (103 atoms): 1,261 to 1,717 s each on 16 vCPUs (AMD EPYC).", "r²SCAN+rVV10 force constants in VASP, 4 runs (103 atoms): 401 to 681 s each on 16 vCPUs (AMD EPYC, Intel Xeon).", "r²SCAN+rVV10 elastic constants in VASP, 6 runs (103 atoms): 692 to 1,463 s each on 16 vCPUs (AMD EPYC, Intel Xeon).", "HSE06 levels in VASP, 4 runs (103 atoms): 130 to 157 s each on 16 vCPUs (AMD EPYC, Intel Xeon).", "r²SCAN optical spectrum in VASP, 4 runs (103 atoms): 438 to 740 s each on 16 vCPUs (AMD EPYC).", "r²SCAN response to a field in VASP (again, by damped steps, as the Born charges had missed their sum rule) (103 atoms): 1,756 s on 16 vCPUs (AMD EPYC)."]}